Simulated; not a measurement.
{"material": "amorphous Sn₆₂In₂₆Zn₁₂ oxide", "nominal_atomic_percent": {"In": 9.45, "O": 63.64, "Sn": 22.55, "Zn": 4.36}, "how_its_cells_were_made": "The learned potential PET-MAD-S 1.6 cooled 6 melts of about 101 atoms (starting temperature 3600 to 3800 K) at 78 to 240 K/ps, with its pressure corrected to DFT's, to 45% of their starting temperature, and then to 300 K in a few ps. VASP, in r²SCAN+rVV10 without spin, then relaxed each glass's atoms and volume at 0 K. Springs kept the hot anions from pairing. So fast a quench leaves more disorder than a real glass has, and the composition may really crystallise or unmix.", "cell": "Number 1 of 6. One cell's values scatter about the glass's.", "atoms_in_the_cell": {"In": 10, "O": 65, "Sn": 23, "Zn": 4}, "structure": {"method": "A learned potential's quench, last relaxed in r²SCAN+rVV10 by our DFT code.", "cubic_cell_side_angstrom": 10.974, "positions_angstrom": {"In": [[5.94, 0.63, 7.55], [9.27, 10.19, 3.3], [5.15, 3.05, 5.62], [4.61, 5.99, 7.44], [4.85, 5.71, 0.15], [9.43, 6.56, 9.5], [3.43, 9.25, 6.15], [10.94, 2.65, 8.46], [1.49, 7.7, 0.31], [8.77, 5.12, 6.26]], "O": [[3.76, 4.42, 8.6], [1.47, 3.51, 9.99], [5.95, 3.0, 7.68], [2.48, 6.37, 7.33], [2.84, 6.13, 10.79], [6.58, 10.02, 0.37], [7.4, 6.45, 5.35], [2.5, 0.34, 5.88], [8.15, 8.78, 6.64], [0.25, 9.81, 5.11], [10.45, 6.67, 6.69], [0.51, 6.68, 9.68], [9.0, 0.4, 1.59], [9.42, 5.78, 0.52], [0.08, 10.15, 2.26], [1.1, 0.89, 8.74], [2.29, 9.64, 7.85], [8.06, 0.5, 7.4], [4.11, 3.32, 0.35], [5.21, 6.88, 9.26], [8.17, 2.82, 1.03], [2.81, 0.86, 0.33], [6.17, 4.34, 10.14], [2.55, 10.83, 3.16], [4.16, 1.1, 8.69], [10.38, 9.56, 7.63], [8.83, 1.18, 4.1], [6.55, 1.43, 5.56], [2.71, 8.5, 1.85], [7.48, 6.49, 2.48], [4.53, 1.62, 4.02], [10.62, 1.49, 6.61], [6.4, 9.82, 8.52], [8.59, 8.73, 1.68], [0.14, 1.91, 0.65], [5.02, 5.12, 5.45], [0.76, 4.42, 7.76], [7.98, 3.53, 5.02], [3.03, 3.26, 5.33], [8.87, 3.18, 7.44], [8.11, 5.53, 8.26], [1.65, 5.45, 4.19], [5.62, 7.58, 0.75], [2.55, 8.14, 4.61], [0.61, 2.08, 3.87], [9.54, 3.56, 9.8], [10.54, 4.44, 5.35], [1.01, 9.73, 10.58], [3.88, 9.49, 10.4], [5.11, 9.92, 2.59], [2.9, 2.9, 2.59], [9.47, 4.18, 2.77], [8.3, 8.24, 9.63], [4.42, 5.68, 2.61], [6.19, 3.8, 3.15], [6.51, 1.34, 2.29], [9.58, 8.03, 4.05], [5.59, 7.71, 3.84], [7.33, 9.69, 4.0], [0.37, 7.39, 2.12], [6.71, 1.8, 9.77], [9.12, 0.16, 10.0], [0.81, 4.24, 1.58], [4.94, 7.83, 6.62], [5.33, 10.15, 5.73]], "Sn": [[2.07, 2.72, 0.75], [0.84, 10.89, 6.94], [5.7, 8.68, 9.99], [0.35, 3.97, 3.57], [2.49, 1.54, 4.24], [10.62, 10.95, 0.44], [6.63, 8.63, 2.1], [9.4, 6.98, 2.21], [1.11, 5.52, 6.15], [8.68, 1.8, 6.0], [1.96, 5.29, 9.17], [6.53, 8.36, 5.57], [7.65, 3.65, 8.98], [8.51, 9.85, 8.5], [9.95, 3.79, 0.75], [6.19, 5.71, 3.82], [2.63, 10.79, 9.54], [7.51, 0.84, 0.38], [10.0, 8.42, 5.95], [5.86, 0.18, 3.99], [7.95, 2.77, 3.07], [4.79, 2.89, 9.46], [1.4, 9.16, 3.32]], "Zn": [[3.74, 7.45, 3.11], [4.88, 2.67, 2.15], [3.58, 10.32, 1.43], [3.34, 4.56, 3.81]]}}, "density": {"method": "The volume that VASP's r²SCAN+rVV10 gave after the learned potential's quench.", "known_error": "It was 4% from the measured density (root mean square) in 45 oxide glasses and dense films.", "g_per_cm3": 6.51}, "thermal_conductivity": {"method": "Calculated by the harmonic theory of Allen and Feldman, in r²SCAN+rVV10 without spin, by our plane-wave PAW DFT code. That relaxed the cell's atoms again at its volume, to 0.003 eV/Å, and found its force constants by perturbation theory, at 500 eV and Γ. They were interpolated to 4×4×4 wavevectors, with the long-ranged forces of the Born charges. A mode's diffusivity sums its couplings to the others by the heat flux, and we gave that sum's delta function a Gaussian's standard deviation of 1 meV, which is four spacings of the lower half of the modes. The modes have Bose–Einstein statistics, and the structure is frozen at every temperature. Anharmonicity, the long free paths of sound waves, any electrons' heat and a film's interfaces are left out.", "known_error": "It usually reads low, and it failed its check on films. For about 55 bulk oxide glasses at room temperature, it gave a median 0.8 of the measured value, and 0.65 to 1.1 for eight in ten. About a quarter of those were measured as diffusivities, which we multiplied by our own heat capacities. For 19 oxide and nitride films the median was 0.8 too, but that range was 0.5 to 1.6, and it predicted the changes between one laboratory's films no better than assuming none. In–Zn and In–Ga–Zn oxides read 0.45 to 0.75, and no oxide of Hf or Zr could be checked. Other temperatures are nearly unchecked, and the cold values can be much lower still, as Si₃N₄'s was at 100 K.", "at_300_k_w_per_m_k": 0.787, "along_x_y_and_z_at_300_k_w_per_m_k": [0.767, 0.752, 0.842], "by_temperature_w_per_m_k": {"100 K": 0.431, "150 K": 0.573, "200 K": 0.671, "250 K": 0.739, "300 K": 0.787, "400 K": 0.845, "500 K": 0.877, "600 K": 0.896}}, "dielectric_response": {"method": "Perturbation theory in r²SCAN+rVV10 by our DFT code, on a shifted 2×2×2 mesh, with the ions' part from the harmonic modes at Γ. One soft mode can dominate that part in a cell.", "known_error": "These weren't themselves checked against measurements. In 356 oxide cells both constants were a median 2% above those of a method in VASP, whose static constant erred by about 25% against measured oxides. That one was 1.6 to 1.8 times too high for five of nine films with much La or Zr, and only 0.4 to 0.6 of the four highest measured constants, those of Nb₂O₅, SrTa₂O₆, LaLuO₃ and a bismuth borate.", "electronic_dielectric_constant": 4.31, "static_dielectric_constant": 13.8, "mean_born_charges_e": {"In": 3.37, "O": -2.08, "Sn": 4.03, "Zn": 2.21}}, "notes_on_the_results": {"remarks": ["1 of the 6 melts showed Bragg peaks at first, and ended amorphous only when cooled again, faster."]}, "run_times": ["r²SCAN+rVV10 relaxation, perturbation theory with a field and Allen–Feldman sums in our DFT code (102 atoms): 847 s on 16 vCPUs (AMD EPYC)."]}